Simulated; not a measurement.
{"formula": "SrNbO2N", "space_group": "Ima2", "property": "spin–orbit splittings at the band edges", "method": {"name": "r²SCAN with spin–orbit coupling", "program": "dft", "known_error": "In our tests on 11 semiconductors with no atom heavier than tellurium, r²SCAN's split-off energies were typically 5% under the measured ones (in Carrier and Wei, arXiv:cond-mat/0403409), while its gaps are usually too narrow, and its spin splittings have had only one test against measurement (Sakano et al., arXiv:1205.3005)."}, "notes": ["The bands, and so the gap, were made self-consistent with spin–orbit coupling, with no atom moved.", "Coordinates of k are in the reciprocal axes of the conventional cell."], "structure": {"cell": {"a": 5.705, "b": 5.731, "c": 8.059}, "sites": [["Sr", "4b", 0.25, 0.2464, 0], ["Nb", "4b", 0.25, 0.7353, 0.2469], ["O", "4a", 0, 0, 0.1993], ["O", "4b", 0.25, 0.6947, 0.9823], ["N", "4a", 0, 0, 0.7576]], "relaxed_in": "r²SCAN", "starting_structure": "a calculated one from the Open Quantum Materials Database"}, "values": {"r²SCAN_gap_without_the_coupling_eV": 0.86, "r²SCAN_gap_with_the_coupling_eV": 0.86, "valence_top_at": "near k = (0, 0, 0.42)", "conduction_bottom_at": "near k = (0.01, 0, 0.01)", "valence_spin_splitting_meV": 0, "conduction_spin_splitting_meV": 7, "conduction_spin_splitting_coefficient_α_eV_Å": 0.29}, "measured": ["Measured on SrNbO2N (alloy, I4/mcm): band gap 1.9 eV (optical absorption edge).", "Measured on SrNbO2N (phase not stated): band gap 1.8 eV.", "Measured on SrNbO2N (perovskite, I4/mcm): band gap 1.8 eV (powder, UV-vis diffuse reflectance spectroscopy)."], "ground_state": {"method": "r²SCAN", "program": "dft", "energy_above_hull_meV_per_atom": 10, "magnetic_order": "none"}, "notes_on_the_results": {"notes": ["Without the coupling, neither edge is a threefold level that lies clear of the other bands, so no split-off energy is given.", "Spins at the valence edge: the band's two branches lie within 1 meV of each other. The edge is a valley away from the k-points at which time reversal makes them meet, so it has no linear coefficient. Of such points the band comes nearest to the edge at Γ, 32 meV lower, near which its branches part by 2αk, with α of 0.09 eV Å along [1 0 0] and next to nothing across it.", "Spins at the conduction edge: the band's two branches lie 6.6 meV apart. The edge lies 0.014 Å⁻¹ from Γ, where time reversal makes them meet, and under 1 meV lower than the band there. Near Γ they part by 2αk, with a linear coefficient α of 0.29 eV Å along [1 0 0], 0.08 along [0 1 0], and next to nothing at right angles to both. The spins keep mostly to one axis, along [0 1 0]. Their component along it makes up 93% of their squared length, with each direction of k weighted by its splitting squared. Rashba's pattern makes up 25% of the spins' squared length, with the same weights.", "The remaining notes are on the crystal's structure and ground state.", "The crystal's relaxation began in space group C2 with 10 atoms in the primitive cell, and ended within 0.03 Å of the higher symmetry of space group Ima2.", "The crystal lies 10 meV per atom above another structure of this formula, one from OQMD in space group Ima2 too but with its atoms arranged differently.", "At its size, the gap in r²SCAN is typically 20 to 40% too narrow, by our tests, and can be under half the real one."]}, "run_times": {"this_property": ["r²SCAN+SOC single point with band energies (10 atoms, 5×5×5 k-mesh, with a search for the band edges over many further k-points): 25 s on 16 vCPUs (AMD EPYC)."]}}